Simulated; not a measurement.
{"material": "amorphous Ta₁O₂.₁₄N₀.₂₄ on SiGe₃", "family": "amorphous insulators on silicon, germanium and other cubic channels", "design": {"channel": "SiGe3", "host": "Ta", "guest": null, "share": 0.2, "nitrogen": 0.1}, "what": "one periodic stack of amorphous Ta₁O₂.₁₄N₀.₂₄ and SiGe₃(001), with two interfaces", "formula": "Ta36Ge64N10O91Si24", "method": "A stack is periodic, with two abrupt interfaces on SiGe₃(001), and has no native oxide, interlayer, hydrogen or fixed charge. The insulator has just enough extra anions to take the electrons of the faces' cut bonds. The channel is an unstrained, ordered cell of eight atoms, and not a random alloy. The insulator was melted and quenched between the faces by the learned potential PET-MAD, with every mass set to 25 u, under restraints that keep the channel whole, its back bonds free of anions, the anions apart and the film unpolarised. Then r²SCAN relaxed it for up to about eight steps at one k-point, with the channel's inner planes held, and lined up the two sides by the potentials at their atoms. The insulator's edges are medians over 6 cells of the glass alone, which PET-MAD quenched and r²SCAN relaxed. They are from PBE0 with 1/ε∞ of exact exchange, in one snapshot of PET-MAD's zero-point and 300 K vibrations. The channel's edges are HSE06's at r²SCAN's lattice, with the valence edge raised as spin–orbit coupling raises r²SCAN's. The code is our DFT code, but for the channel's lattice and spin–orbit shift and the glass's ε∞, which are VASP's.", "check_against_measurements": {"summary": "This method failed its check, against internal photoemission from one group on 12 channels and photoemission from seven groups on silicon. Between channels, a change in the insulator's conduction edge over the channel's valence edge was 0.68 eV off (root mean square), where 0.5 was allowed and predicting no change gives 0.70. A change of insulator was 0.69 eV off for electrons, against 0.64, and 0.87 for holes, against 0.92. Without silica, both were about twice as far off as predicting no change. Against internal photoemission, the conduction edges of insulators other than silica lay 0.5 eV too low on silicon, on average, and 0.5 eV too high on germanium. Barriers for holes were 0.7 eV too high on average, and Al₂O₃'s and HfO₂'s on silicon 0.9 to 2.3 eV too high. Nine of the alloy channels weren't compared, SiGe among them. The channel's gap, which the barrier for electrons subtracts, is unchecked, as are the density, the permittivity and the bonds.", "properties": {}}, "caveats": ["The potential feels no long-range field, and it sets where the ions near the interface end up, and so the interface's dipole. Melting eight pairs again in r²SCAN moved their mean barriers by up to 0.7 eV, and the standard errors leave that out.", "A stack has a gap if r²SCAN gives it over 0.3 eV at its one k-point. The others are averaged in, and the mean is unsound if they are the majority.", "By our own rule, a cell is partly crystallised if its cations' strongest Bragg peak is over half a perfect crystal's. Glassy ones have 0.15 to 0.4 of it, and some lie between.", "The hybrid's gaps of these glasses can miss those of real films by about 2 eV either way. Silica's is 9.9 eV against a measured 8.9 (Afanas'ev and Stesmans, 2000)."], "this_stack": {"electron_barrier_ev": 0.525, "hole_barrier_ev": 3.439, "r2scan_gap_at_one_k_point_ev": 0.848}, "mean_of_all_stacks": {"electron_barrier_ev": 0.939, "hole_barrier_ev": 3.028, "percent_with_a_gap": 100.0}, "partly_crystallised": false, "strongest_bragg_peak_of_the_cations": 0.303, "mean_atom_of_the_channel_faces": {"bonds_to_insulator_anions": 2.125, "bonds_to_insulator_cations": 0.0, "bonds_along_the_face": 0.0, "share_with_under_four_bonds": 0.0}, "largest_force_left_ev_angstrom": 0.079, "quench_ps": 13.8, "structure_from_learned_potential": {"lattice_angstrom": [[11.229, 0.0, 0.0], [0.0, 11.229, 0.0], [0.0, 0.0, 33.664]], "sites_fractional": [["Ge", 0.0147, 0.0099, 0.4095], ["Ge", 0.2968, 0.3043, 0.4202], ["Ge", 0.0328, 0.5232, 0.4174], ["Ge", 0.2456, 0.7324, 0.4175], ["Ge", 0.5288, 0.0219, 0.4163], ["Ge", 0.7284, 0.2418, 0.4137], ["Ge", 0.5109, 0.5073, 0.4085], ["Ge", 0.7303, 0.7082, 0.4195], ["Ge", 0.3736, 0.1311, 0.3791], ["Ge", 0.3746, 0.6281, 0.3713], ["Ge", 0.873, 0.1296, 0.3736], ["Ge", 0.8773, 0.6142, 0.3755], ["Si", 0.1417, 0.3857, 0.3756], ["Si", 0.135, 0.8703, 0.3742], ["Si", 0.6284, 0.3762, 0.3697], ["Si", 0.6357, 0.8712, 0.378], ["Si", 0.2518, 0.0022, 0.3355], ["Si", 0.2529, 0.5024, 0.332], ["Si", 0.7507, 0.9978, 0.3346], ["Si", 0.7529, 0.499, 0.3325], ["Ge", 0.0075, 0.2575, 0.3357], ["Ge", 0.0003, 0.7505, 0.3349], ["Ge", 0.4985, 0.2487, 0.3334], ["Ge", 0.5053, 0.7574, 0.3344], ["Ge", 0.1264, 0.1236, 0.2919], ["Ge", 0.3736, 0.3764, 0.2919], ["Ge", 0.1264, 0.6236, 0.2919], ["Ge", 0.3736, 0.8764, 0.2919], ["Ge", 0.6264, 0.1236, 0.2919], ["Ge", 0.8736, 0.3764, 0.2919], ["Ge", 0.6264, 0.6236, 0.2919], ["Ge", 0.8736, 0.8764, 0.2919], ["Ge", 0.0014, 0.9986, 0.2492], ["Ge", 0.2486, 0.2514, 0.2492], ["Ge", 0.0014, 0.4986, 0.2492], ["Ge", 0.2486, 0.7514, 0.2492], ["Ge", 0.5014, 0.9986, 0.2492], ["Ge", 0.7486, 0.2514, 0.2492], ["Ge", 0.5014, 0.4986, 0.2492], ["Ge", 0.7486, 0.7514, 0.2492], ["Ge", 0.3736, 0.1236, 0.2076], ["Ge", 0.3736, 0.6236, 0.2076], ["Ge", 0.8736, 0.1236, 0.2076], ["Ge", 0.8736, 0.6236, 0.2076], ["Si", 0.1264, 0.3764, 0.2075], ["Si", 0.1264, 0.8764, 0.2075], ["Si", 0.6264, 0.3764, 0.2075], ["Si", 0.6264, 0.8764, 0.2075], ["Si", 0.2486, 0.9986, 0.1668], ["Si", 0.2486, 0.4986, 0.1668], ["Si", 0.7486, 0.9986, 0.1668], ["Si", 0.7486, 0.4986, 0.1668], ["Ge", 0.0014, 0.2514, 0.1668], ["Ge", 0.0014, 0.7514, 0.1668], ["Ge", 0.5014, 0.2514, 0.1668], ["Ge", 0.5014, 0.7514, 0.1668], ["Ge", 0.1264, 0.1236, 0.1251], ["Ge", 0.3736, 0.3764, 0.1251], ["Ge", 0.1264, 0.6236, 0.1251], ["Ge", 0.3736, 0.8764, 0.1251], ["Ge", 0.6264, 0.1236, 0.1251], ["Ge", 0.8736, 0.3764, 0.1251], ["Ge", 0.6264, 0.6236, 0.1251], ["Ge", 0.8736, 0.8764, 0.1251], ["Ge", 0.9996, 0.9973, 0.0843], ["Ge", 0.2443, 0.2558, 0.0824], ["Ge", 0.9991, 0.4975, 0.082], ["Ge", 0.2525, 0.7508, 0.0832], ["Ge", 0.4991, 0.002, 0.0799], ["Ge", 0.7447, 0.2512, 0.0789], ["Ge", 0.5045, 0.4956, 0.0833], ["Ge", 0.7547, 0.7513, 0.0786], ["Ge", 0.3616, 0.1293, 0.0391], ["Ge", 0.3599, 0.6054, 0.0436], ["Ge", 0.877, 0.1135, 0.0405], ["Ge", 0.8789, 0.6096, 0.0352], ["Si", 0.1269, 0.3845, 0.0391], ["Si", 0.1237, 0.8757, 0.0447], ["Si", 0.6259, 0.3888, 0.0363], ["Si", 0.6271, 0.881, 0.0368], ["Si", 0.2157, 0.013, 0.0023], ["Si", 0.2222, 0.504, 0.9878], ["Si", 0.7525, 0.0045, 0.9936], ["Si", 0.7349, 0.5263, 0.9834], ["Ge", 0.023, 0.2291, 1.0], ["Ge", 0.0494, 0.7234, 0.9992], ["Ge", 0.4395, 0.3066, 0.0004], ["Ge", 0.5151, 0.713, 0.0063], ["O", 0.9421, 0.9566, 0.4538], ["O", 0.011, 0.3731, 0.7968], ["Ta", 0.2782, 0.9615, 0.8472], ["O", 0.9394, 0.5921, 0.8097], ["O", 0.3818, 0.9637, 0.8021], ["O", 0.4871, 0.974, 0.4652], ["O", 0.7591, 0.8917, 0.6083], ["O", 0.3521, 0.7361, 0.6164], ["O", 0.3198, 0.5759, 0.7174], ["Ta", 0.4166, 0.564, 0.7606], ["N", 0.9084, 0.8584, 0.8022], ["O", 0.2967, 0.6429, 0.9028], ["O", 0.5027, 0.6099, 0.8594], ["O", 0.0228, 0.2556, 0.5272], ["O", 0.6312, 0.1307, 0.4323], ["O", 0.1749, 0.8841, 0.594], ["O", 0.4132, 0.7313, 0.778], ["N", 0.6048, 0.4094, 0.5923], ["O", 0.5277, 0.1834, 0.8088], ["N", 0.2498, 0.4877, 0.6384], ["O", 0.3051, 0.932, 0.7203], ["Ta", 0.9248, 0.695, 0.7677], ["Ta", 0.1244, 0.9409, 0.542], ["Ta", 0.6479, 0.4169, 0.737], ["O", 0.2611, 0.2394, 0.7805], ["Ta", 0.1505, 0.3714, 0.6583], ["O", 0.9683, 0.8662, 0.6769], ["Ta", 0.8977, 0.8604, 0.4967], ["O", 0.596, 0.9218, 0.7611], ["O", 0.3424, 0.4227, 0.9776], ["O", 0.7301, 0.4022, 0.9551], ["O", 0.128, 0.1153, 0.9847], ["O", 0.8367, 0.2207, 0.581], ["N", 0.4771, 0.3908, 0.7574], ["O", 0.0968, 0.9908, 0.7483], ["O", 0.6115, 0.602, 0.9852], ["O", 0.2585, 0.2319, 0.6715], ["O", 0.1254, 0.6423, 0.4333], ["O", 0.1531, 0.097, 0.5667], ["O", 0.6227, 0.4252, 0.6822], ["O", 0.9828, 0.1967, 0.74], ["O", 0.9534, 0.0458, 0.6176], ["O", 0.402, 0.3902, 0.8821], ["O", 0.8261, 0.36, 0.7094], ["O", 0.9461, 0.3932, 0.8737], ["Ta", 0.119, 0.8723, 0.7029], ["Ta", 0.6275, 0.5271, 0.6322], ["N", 0.8108, 0.4729, 0.624], ["O", 0.7233, 0.1354, 0.9717], ["Ta", 0.8569, 0.4435, 0.8264], ["N", 0.9667, 0.2706, 0.9487], ["O", 0.3728, 0.0121, 0.6372], ["Ta", 0.102, 0.2906, 0.7623], ["O", 0.1435, 0.3799, 0.7195], ["O", 0.7992, 0.0469, 0.7599], ["Ta", 0.0684, 0.9172, 0.7968], ["Ta", 0.4284, 0.2321, 0.7684], ["O", 0.495, 0.7913, 0.7055], ["Ta", 0.089, 0.3729, 0.9067], ["O", 0.1304, 0.1066, 0.4261], ["O", 0.765, 0.2924, 0.8218], ["Ta", 0.8451, 0.956, 0.6504], ["O", 0.9273, 0.6016, 0.7226], ["Ta", 0.6473, 0.8134, 0.5694], ["O", 0.1268, 0.4627, 0.951], ["O", 0.1526, 0.0161, 0.6734], ["O", 0.6129, 0.6079, 0.4347], ["O", 0.0399, 0.7996, 0.5177], ["Ta", 0.8003, 0.2549, 0.9412], ["Ta", 0.9001, 0.3468, 0.4882], ["O", 0.4795, 0.5874, 0.654], ["Ta", 0.1118, 0.1646, 0.4808], ["O", 0.8177, 0.6056, 0.9518], ["O", 0.5516, 0.217, 0.8852], ["Ta", 0.3196, 0.6227, 0.6607], ["O", 0.8454, 0.7475, 0.879], ["O", 0.4414, 0.7592, 0.9605], ["Ta", 0.8128, 0.1789, 0.7271], ["Ta", 0.8595, 0.5004, 0.6789], ["O", 0.3244, 0.5308, 0.8073], ["Ta", 0.3855, 0.2336, 0.903], ["O", 0.1814, 0.013, 0.4942], ["O", 0.3199, 0.8933, 0.5397], ["O", 0.2547, 0.9221, 0.967], ["O", 0.2334, 0.2719, 0.4686], ["N", 0.2, 0.6616, 0.9798], ["O", 0.7646, 0.7558, 0.7552], ["Ta", 0.8316, 0.7627, 0.9321], ["O", 0.0718, 0.772, 0.7519], ["O", 0.7262, 0.8856, 0.6863], ["Ta", 0.6666, 0.1821, 0.847], ["O", 0.7816, 0.1929, 0.891], ["O", 0.8147, 0.7523, 0.4627], ["Ta", 0.6607, 0.7469, 0.7085], ["O", 0.7664, 0.8635, 0.5317], ["O", 0.3503, 0.0969, 0.8724], ["N", 0.7314, 0.6313, 0.6764], ["O", 0.7622, 0.4684, 0.7753], ["O", 0.1911, 0.8272, 0.8187], ["O", 0.9675, 0.0057, 0.535], ["Ta", 0.4228, 0.8495, 0.4952], ["Ta", 0.6575, 0.6764, 0.8668], ["O", 0.2106, 0.2574, 0.9069], ["O", 0.0181, 0.4743, 0.6633], ["O", 0.4125, 0.4057, 0.4352], ["O", 0.1287, 0.0376, 0.8331], ["O", 0.6441, 0.6695, 0.595], ["N", 0.3331, 0.7651, 0.4606], ["O", 0.9597, 0.2022, 0.4603], ["Ta", 0.7426, 0.9103, 0.7947], ["O", 0.992, 0.778, 0.9523], ["Ta", 0.3056, 0.0769, 0.6827], ["O", 0.0721, 0.2801, 0.6166], ["O", 0.7903, 0.9146, 0.9581], ["O", 0.7067, 0.0242, 0.8352], ["Ta", 0.7656, 0.3743, 0.5807], ["O", 0.1795, 0.4647, 0.8701], ["Ta", 0.3453, 0.8866, 0.5983], ["O", 0.4237, 0.1303, 0.7238], ["O", 0.66, 0.2417, 0.742], ["O", 0.4371, 0.2177, 0.9546], ["O", 0.5151, 0.9051, 0.5849], ["Ta", 0.0043, 0.1687, 0.5812], ["O", 0.2021, 0.7498, 0.6781], ["O", 0.6518, 0.7432, 0.9164], ["O", 0.7593, 0.3215, 0.4574], ["Ta", 0.2894, 0.7703, 0.9422], ["O", 0.2907, 0.867, 0.8919], ["O", 0.5791, 0.5904, 0.743], ["O", 0.8064, 0.1078, 0.6778], ["Ta", 0.3394, 0.5341, 0.864], ["O", 0.8201, 0.4314, 0.5318], ["O", 0.6607, 0.7907, 0.8265], ["N", 0.9816, 0.4611, 0.4626], ["O", 0.7457, 0.5323, 0.8568], ["Ta", 0.4363, 0.8766, 0.7542], ["O", 0.5491, 0.7703, 0.5213]]}, "structure_after_r2scan": {"lattice_angstrom": [[11.229, 0.0, 0.0], [0.0, 11.229, 0.0], [0.0, 0.0, 33.664]], "sites_fractional": [["Ge", 0.0084, 0.0062, 0.4093], ["Ge", 0.3008, 0.3095, 0.418], ["Ge", 0.0295, 0.525, 0.4184], ["Ge", 0.2399, 0.7334, 0.4161], ["Ge", 0.5274, 0.0259, 0.4162], ["Ge", 0.7247, 0.2434, 0.4127], ["Ge", 0.5112, 0.509, 0.4079], ["Ge", 0.7259, 0.7104, 0.4184], ["Ge", 0.3732, 0.1321, 0.379], ["Ge", 0.3729, 0.6292, 0.3717], ["Ge", 0.8722, 0.1323, 0.3741], ["Ge", 0.8746, 0.6139, 0.3761], ["Si", 0.1407, 0.3902, 0.3765], ["Si", 0.1308, 0.87, 0.3741], ["Si", 0.6273, 0.3779, 0.3692], ["Si", 0.6326, 0.8742, 0.3785], ["Si", 0.2503, 0.0024, 0.3352], ["Si", 0.2527, 0.5031, 0.3316], ["Si", 0.751, 0.9987, 0.3345], ["Si", 0.7532, 0.4992, 0.3319], ["Ge", 0.0091, 0.2587, 0.3355], ["Ge", 0.9987, 0.7488, 0.3344], ["Ge", 0.4982, 0.2491, 0.3328], ["Ge", 0.5051, 0.7577, 0.3341], ["Ge", 0.1264, 0.1236, 0.2919], ["Ge", 0.3736, 0.3764, 0.2919], ["Ge", 0.1264, 0.6236, 0.2919], ["Ge", 0.3736, 0.8764, 0.2919], ["Ge", 0.6264, 0.1236, 0.2919], ["Ge", 0.8736, 0.3764, 0.2919], ["Ge", 0.6264, 0.6236, 0.2919], ["Ge", 0.8736, 0.8764, 0.2919], ["Ge", 0.0014, 0.9986, 0.2492], ["Ge", 0.2486, 0.2514, 0.2492], ["Ge", 0.0014, 0.4986, 0.2492], ["Ge", 0.2486, 0.7514, 0.2492], ["Ge", 0.5014, 0.9986, 0.2492], ["Ge", 0.7486, 0.2514, 0.2492], ["Ge", 0.5014, 0.4986, 0.2492], ["Ge", 0.7486, 0.7514, 0.2492], ["Ge", 0.3736, 0.1236, 0.2076], ["Ge", 0.3736, 0.6236, 0.2076], ["Ge", 0.8736, 0.1236, 0.2076], ["Ge", 0.8736, 0.6236, 0.2076], ["Si", 0.1264, 0.3764, 0.2075], ["Si", 0.1264, 0.8764, 0.2075], ["Si", 0.6264, 0.3764, 0.2075], ["Si", 0.6264, 0.8764, 0.2075], ["Si", 0.2486, 0.9986, 0.1668], ["Si", 0.2486, 0.4986, 0.1668], ["Si", 0.7486, 0.9986, 0.1668], ["Si", 0.7486, 0.4986, 0.1668], ["Ge", 0.0014, 0.2514, 0.1668], ["Ge", 0.0014, 0.7514, 0.1668], ["Ge", 0.5014, 0.2514, 0.1668], ["Ge", 0.5014, 0.7514, 0.1668], ["Ge", 0.1264, 0.1236, 0.1251], ["Ge", 0.3736, 0.3764, 0.1251], ["Ge", 0.1264, 0.6236, 0.1251], ["Ge", 0.3736, 0.8764, 0.1251], ["Ge", 0.6264, 0.1236, 0.1251], ["Ge", 0.8736, 0.3764, 0.1251], ["Ge", 0.6264, 0.6236, 0.1251], ["Ge", 0.8736, 0.8764, 0.1251], ["Ge", 0.9997, 0.9969, 0.0845], ["Ge", 0.2448, 0.2535, 0.0827], ["Ge", 0.9985, 0.4972, 0.0828], ["Ge", 0.2515, 0.7502, 0.0837], ["Ge", 0.4985, 0.0017, 0.0807], ["Ge", 0.7445, 0.2495, 0.0795], ["Ge", 0.5028, 0.4962, 0.0833], ["Ge", 0.7548, 0.7511, 0.0791], ["Ge", 0.3603, 0.1235, 0.0394], ["Ge", 0.3584, 0.6055, 0.044], ["Ge", 0.8739, 0.1109, 0.0405], ["Ge", 0.8757, 0.607, 0.0361], ["Si", 0.1245, 0.3817, 0.0403], ["Si", 0.1223, 0.8729, 0.0449], ["Si", 0.6235, 0.3843, 0.0371], ["Si", 0.6233, 0.8788, 0.0376], ["Si", 0.2126, 0.0099, 0.003], ["Si", 0.2284, 0.5025, 0.9924], ["Si", 0.7489, 0.998, 0.995], ["Si", 0.7239, 0.5173, 0.9882], ["Ge", 0.0203, 0.2272, 0.0016], ["Ge", 0.0448, 0.7209, 0.0001], ["Ge", 0.4408, 0.2976, 0.0018], ["Ge", 0.5102, 0.713, 0.0076], ["O", 0.9363, 0.9662, 0.4563], ["O", 0.0071, 0.3628, 0.7981], ["Ta", 0.2649, 0.9597, 0.8465], ["O", 0.9247, 0.5795, 0.8083], ["O", 0.3696, 0.9592, 0.8008], ["O", 0.4807, 0.9785, 0.4651], ["O", 0.7457, 0.8806, 0.6091], ["O", 0.3518, 0.7283, 0.6188], ["O", 0.3023, 0.5656, 0.7178], ["Ta", 0.4026, 0.5546, 0.7604], ["N", 0.8935, 0.8459, 0.802], ["O", 0.2967, 0.6421, 0.903], ["O", 0.501, 0.597, 0.8607], ["O", 0.0164, 0.2417, 0.5264], ["O", 0.6301, 0.1334, 0.4335], ["O", 0.1685, 0.8644, 0.5939], ["O", 0.3937, 0.7243, 0.7766], ["N", 0.5949, 0.4052, 0.5915], ["O", 0.5226, 0.1799, 0.809], ["N", 0.2223, 0.4849, 0.6399], ["O", 0.2861, 0.9213, 0.7194], ["Ta", 0.9102, 0.6842, 0.7665], ["Ta", 0.1181, 0.9364, 0.5437], ["Ta", 0.6363, 0.4091, 0.7393], ["O", 0.2576, 0.2254, 0.7784], ["Ta", 0.1268, 0.3609, 0.6584], ["O", 0.9506, 0.8575, 0.6774], ["Ta", 0.8904, 0.8617, 0.4964], ["O", 0.5818, 0.9011, 0.7607], ["O", 0.3435, 0.4131, 0.9801], ["O", 0.7247, 0.3948, 0.957], ["O", 0.1236, 0.1123, 0.9865], ["O", 0.822, 0.2142, 0.5817], ["N", 0.4614, 0.3817, 0.756], ["O", 0.0818, 0.9797, 0.7479], ["O", 0.6027, 0.5983, 0.9873], ["O", 0.2409, 0.2228, 0.6709], ["O", 0.1176, 0.6483, 0.4334], ["O", 0.1415, 0.0817, 0.575], ["O", 0.6457, 0.4316, 0.6828], ["O", 0.9672, 0.1823, 0.7439], ["O", 0.9341, 0.0407, 0.6191], ["O", 0.3983, 0.3846, 0.8851], ["O", 0.8161, 0.3479, 0.7152], ["O", 0.9442, 0.3902, 0.8752], ["Ta", 0.1038, 0.8622, 0.7022], ["Ta", 0.6137, 0.5308, 0.6285], ["N", 0.7975, 0.4747, 0.6226], ["O", 0.7184, 0.1267, 0.9717], ["Ta", 0.8543, 0.4304, 0.8294], ["N", 0.9631, 0.2711, 0.9503], ["O", 0.3589, 0.0035, 0.6364], ["Ta", 0.0922, 0.2754, 0.7632], ["O", 0.1275, 0.3639, 0.7197], ["O", 0.778, 0.0402, 0.7625], ["Ta", 0.0544, 0.908, 0.7967], ["Ta", 0.4254, 0.2181, 0.7665], ["O", 0.476, 0.7819, 0.7038], ["Ta", 0.0881, 0.3692, 0.9109], ["O", 0.1317, 0.0945, 0.4264], ["O", 0.7658, 0.2794, 0.8209], ["Ta", 0.8298, 0.9491, 0.6506], ["O", 0.9037, 0.5916, 0.7212], ["Ta", 0.636, 0.8122, 0.5667], ["O", 0.1331, 0.4587, 0.9539], ["O", 0.137, 0.0052, 0.6726], ["O", 0.6098, 0.6108, 0.4349], ["O", 0.0332, 0.8009, 0.517], ["Ta", 0.7961, 0.2501, 0.9427], ["Ta", 0.8973, 0.3477, 0.4871], ["O", 0.4623, 0.5566, 0.6542], ["Ta", 0.1132, 0.1706, 0.4766], ["O", 0.8068, 0.6002, 0.9558], ["O", 0.5449, 0.2034, 0.885], ["Ta", 0.3056, 0.6122, 0.6613], ["O", 0.8364, 0.7263, 0.8805], ["O", 0.4337, 0.7577, 0.9614], ["Ta", 0.7971, 0.1724, 0.7287], ["Ta", 0.8272, 0.4907, 0.6795], ["O", 0.3202, 0.5225, 0.8087], ["Ta", 0.3815, 0.2266, 0.9039], ["O", 0.1745, 0.0263, 0.4995], ["O", 0.3104, 0.891, 0.5399], ["O", 0.2491, 0.9226, 0.9662], ["O", 0.2361, 0.2757, 0.4665], ["N", 0.1959, 0.6608, 0.9803], ["O", 0.7512, 0.7483, 0.7544], ["Ta", 0.8244, 0.7516, 0.9339], ["O", 0.0563, 0.7606, 0.7512], ["O", 0.7048, 0.8885, 0.6871], ["Ta", 0.6621, 0.1726, 0.8472], ["O", 0.7746, 0.1949, 0.8915], ["O", 0.8121, 0.7537, 0.4624], ["Ta", 0.6436, 0.7474, 0.7079], ["O", 0.7564, 0.8678, 0.5311], ["O", 0.3361, 0.0957, 0.8707], ["N", 0.7145, 0.6377, 0.6735], ["O", 0.7397, 0.4597, 0.7781], ["O", 0.18, 0.8215, 0.8169], ["O", 0.9586, 0.0018, 0.5393], ["Ta", 0.4143, 0.8541, 0.4941], ["Ta", 0.6553, 0.6654, 0.8683], ["O", 0.2066, 0.2535, 0.9102], ["O", 0.9877, 0.4475, 0.6661], ["O", 0.4163, 0.4061, 0.4353], ["O", 0.1113, 0.0303, 0.8325], ["O", 0.6269, 0.6647, 0.5918], ["N", 0.3247, 0.771, 0.4599], ["O", 0.9645, 0.2163, 0.4553], ["Ta", 0.7289, 0.8995, 0.795], ["O", 0.9852, 0.7683, 0.9524], ["Ta", 0.2899, 0.0688, 0.6814], ["O", 0.0555, 0.2728, 0.6152], ["O", 0.7846, 0.9039, 0.9603], ["O", 0.6976, 0.0131, 0.8371], ["Ta", 0.7568, 0.3691, 0.5804], ["O", 0.1769, 0.4597, 0.8725], ["Ta", 0.3374, 0.8768, 0.5982], ["O", 0.4129, 0.1126, 0.7222], ["O", 0.6363, 0.232, 0.7412], ["O", 0.4339, 0.2082, 0.9551], ["O", 0.507, 0.9039, 0.5836], ["Ta", 0.9905, 0.1568, 0.5795], ["O", 0.187, 0.7395, 0.6775], ["O", 0.6434, 0.7344, 0.9172], ["O", 0.7586, 0.3262, 0.456], ["Ta", 0.2825, 0.7684, 0.9429], ["O", 0.2756, 0.8659, 0.8907], ["O", 0.5633, 0.5821, 0.7423], ["O", 0.7953, 0.1015, 0.6798], ["Ta", 0.3357, 0.5278, 0.8657], ["O", 0.8146, 0.4248, 0.5322], ["O", 0.6516, 0.781, 0.8282], ["N", 0.9803, 0.467, 0.465], ["O", 0.7393, 0.5149, 0.8586], ["Ta", 0.4181, 0.869, 0.7534], ["O", 0.5399, 0.7698, 0.5198]]}, "definitions": "The barrier for holes is the channel's valence edge less the insulator's, and that for electrons is the insulator's conduction edge less the channel's. By our own rule, the glass's valence edge passes over one filled level for every 20 anions, which in oxides usually puts it 0.2 to 0.7 eV under the highest, and with nitrogen can put it further. Its conduction edge passes over up to as many empty levels that are spread over fewer than ten atoms.", "run_times": ["r²SCAN and HSE06 on the channel's crystal in our DFT code (8 atoms): 227 s on 16 vCPUs (AMD EPYC).", "melt, quench and vibrations of the glass with PET-MAD, 6 runs (98 atoms): 808 to 2,066 s each on 4 vCPUs (AMD EPYC, Intel Xeon).", "r²SCAN relaxation of the glass in our DFT code, 6 runs (98 atoms): 106 to 384 s each on 16 vCPUs (AMD EPYC).", "levels of the glass in our DFT code, once with HSE06 and twice with dielectric-dependent PBE0, 6 runs (98 atoms): 179 to 394 s each on 16 vCPUs (AMD EPYC).", "melt and quench of the insulator on the channel with PET-MAD, 10 runs (225 atoms): 708 to 1,067 s each on 16 vCPUs (AMD EPYC, Intel Xeon).", "r²SCAN relaxation of the stack in our DFT code, 10 runs (225 atoms): 377 to 1,140 s each on 16 vCPUs (Intel Xeon)."]}